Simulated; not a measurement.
{"material": "amorphous SiO₂/largely crystalline HfO₂ with an oxide layer of 50% Al and 50% Ca, at 3.6×10¹⁴ cations/cm²", "family": "thinner and thicker dipole layers between amorphous silica and largely crystalline hafnia", "design": {"dopant": "Al", "codopant": "Ca", "share": 50, "cations": 4}, "added_cations_1e14_per_cm2": {"Al": 1.81, "Ca": 1.81}, "method": "Learned potentials made this structure. NEP89 quenched the two films, and PET-MAD relaxed them, and then, with every mass set to 25 u, melted the middle of the stack at 5000 K, held it at 3200 K for 4.5 ps, cooled it to 1400 K in 9 ps and then to 100 K, and relaxed it. r²SCAN at 500 eV (PAW, Γ point, dipole correction) then relaxed it for up to 12 steps, towards 0.12 eV/Å. Atoms tagged 0 stayed where the potentials put them, and those tagged 2 moved as one body. The undoped stacks' and crystalline oxides' values were calculated beforehand in the DFT code, with the same PAW files. A threshold shift is the vacuum step of a blank, which is the same stack with a layer of HfO₂, less this stack's. The blank's layer has as many cations as this one. What HSE06 adds to the blank is taken from a blank with eight. No cell was tested for whether bonds still join the silica to the hafnia.", "check_against_measurements": "At this dose the method failed its check. With La, Al and Y, mean shifts from the blank were 0.165 V off, where predicting no shift gives 0.166, though the three came out in the measured order. From the stack with no layer, which wasn't the check's zero, they were 0.05 V off. The measured values were interpolated or scaled from other doses, and the other elements and quantities are unchecked at this one. Measured with Al alone, in other stacks: +40 mV for each 10¹⁴/cm² (Suarez-Segovia et al., IEEE Electron Device Letters), and +0.12 V for 0.56 nm of its oxide (Zheng et al., IEEE Transactions on Electron Devices, 2022). No measured shift was compared for Ca.", "limits": "There is no silicon channel, gate metal or fixed charge, and the layer was put at the interface by hand. The potentials have no explicit long-range electrostatics. PET-MAD's energies favour large dipoles more than r²SCAN's do, so it probably exaggerates differences between layers. The slab's free faces can set its gap. The melt's height is fixed by an assumed volume for each oxide, which the added thickness mostly repeats.", "note": "This is one small glass. Its step scatters from glass to glass by 0.6 to 1.2 V, depending on the layer, so only the mean of many is a prediction. A state's shares are as the DFT code divides it among the atoms, and another division would give other shares.", "zero_of_the_shifts": "The blank only adds HfO₂ to HfO₂, which should shift nothing, yet its vacuum step lies 0.21 ± 0.05 V from that of the stack with no layer, for an unknown cause. So the zero of these shifts is unsure by about that much, and those from the blank were mostly more negative than the measured ones.", "threshold_shift_of_all_cells_V": {"mean": -0.305, "standard_error": 0.076, "cells": 128, "mean_from_the_stack_with_no_layer": -0.091}, "r2SCAN": {"vacuum_step_hafnia_less_silica_eV": -1.269, "slab_gap_eV": 4.039, "highest_filled_state_shares": {"Si": 0.0, "O": 0.96, "Hf": 0.04, "Ca": 0.0, "Al": 0.0}, "lowest_empty_state_shares": {"Si": 0.01, "O": 0.47, "Hf": 0.52, "Ca": 0.0, "Al": 0.0}, "threshold_shift_V": -0.555, "largest_force_left_eV_per_angstrom": 0.105, "dopants": {"Al": {"effective_coordination_number": 4.27, "oxygen_bond_angstrom": 1.799, "share_of_its_oxygens_on_Si": 0.33, "share_of_its_oxygens_on_Hf": 0.67}, "Ca": {"effective_coordination_number": 5.45, "oxygen_bond_angstrom": 2.393, "share_of_its_oxygens_on_Si": 0.55, "share_of_its_oxygens_on_Hf": 0.82}}, "Si_O_Si_bridges": 42, "oxygens_on_one_Si": 12, "O_O_bonds": 0}, "structure_from_the_learned_potentials": {"cell_angstrom": [10.5, 10.5, 28.0], "elements": "Si O Si O O O O O O Si O O Si O O O Si O O O Si O O O Si O O O O O Si O Si Si Si Si Si Si O O O O O Si Si O O O Si O O Si O Si Si O O Si O Si O O O O Si O O O O O Si O O Hf O O O O O O O O Hf Hf O Hf O O Hf O O O O O O O O O Hf Hf Hf Hf Hf Hf Hf O Hf O O O O O Hf Hf Hf Hf O O O Hf O O O Hf O O O Hf O O O O O Hf Hf O O O O Hf O Hf O O Ca Ca O O O O Al O Al", "tags": "001010011000010001111111000001010000111000110110110101100110010001101110211221221112112121212112221212111221111211212211222211222212122112121221111111111", "positions_angstrom": [[4.132, 8.754, 6.188], [2.688, 8.373, 5.486], [9.834, 8.487, 13.384], [7.721, 10.191, 6.549], [1.028, 5.826, 12.768], [3.812, 10.216, 6.796], [1.936, 1.716, 6.306], [4.131, 2.084, 10.608], [2.642, 7.972, 12.246], [5.612, 3.394, 6.9], [0.353, 2.418, 8.396], [10.269, 0.332, 6.902], [8.254, 7.881, 8.723], [9.622, 3.154, 10.504], [8.756, 3.938, 8.158], [3.432, 5.638, 8.606], [9.342, 2.672, 8.99], [1.412, 1.913, 10.921], [5.75, 8.45, 13.933], [6.769, 2.112, 10.713], [5.885, 9.39, 12.608], [5.288, 4.302, 11.036], [3.179, 9.103, 14.905], [1.434, 6.503, 10.338], [0.407, 1.832, 6.858], [3.043, 1.366, 8.576], [9.001, 9.326, 8.706], [4.945, 4.82, 6.476], [0.233, 7.231, 5.808], [0.171, 8.241, 12.014], [9.237, 6.753, 6.246], [3.591, 7.941, 9.932], [8.638, 3.799, 6.532], [2.546, 6.866, 9.231], [3.883, 5.871, 7.051], [1.753, 7.31, 6.333], [1.318, 7.115, 11.83], [7.619, 1.502, 11.986], [2.542, 10.237, 10.529], [9.83, 2.774, 6.031], [2.514, 5.866, 6.156], [5.71, 3.415, 8.504], [0.114, 2.751, 13.059], [3.706, 0.118, 15.182], [7.04, 8.724, 6.33], [7.697, 2.629, 13.19], [9.892, 9.886, 14.095], [8.46, 1.379, 8.512], [5.466, 2.987, 10.145], [8.372, 7.899, 12.911], [4.424, 7.41, 7.076], [0.174, 5.779, 14.158], [5.634, 8.903, 5.526], [7.441, 7.254, 11.677], [10.413, 2.176, 11.564], [9.16, 6.843, 7.869], [8.917, 5.226, 5.818], [2.758, 1.31, 10.166], [8.145, 7.177, 10.209], [3.354, 1.25, 7.007], [6.888, 8.104, 7.852], [2.673, 4.984, 18.79], [7.098, 3.296, 6.235], [4.581, 2.198, 6.496], [8.854, 0.055, 7.662], [3.433, 0.026, 16.837], [9.18, 1.046, 11.648], [1.863, 7.658, 7.953], [6.338, 8.39, 11.409], [6.849, 0.196, 12.604], [3.35, 8.991, 11.153], [8.114, 7.74, 5.583], [9.128, 1.558, 22.46], [9.256, 2.995, 14.575], [10.322, 4.921, 17.855], [6.319, 1.556, 22.51], [9.129, 5.06, 22.457], [7.818, 8.296, 18.921], [1.389, 3.307, 20.698], [3.884, 8.556, 22.461], [4.149, 5.744, 13.488], [0.017, 2.023, 15.896], [1.951, 8.638, 16.895], [10.423, 10.305, 22.086], [7.714, 3.672, 16.014], [3.915, 3.468, 18.329], [3.879, 1.563, 22.456], [5.484, 2.615, 17.011], [7.757, 1.558, 20.987], [5.068, 8.12, 18.332], [3.92, 6.806, 20.501], [0.846, 10.266, 16.505], [9.135, 8.559, 22.46], [2.643, 3.522, 16.672], [2.806, 6.88, 16.196], [3.876, 5.06, 22.461], [6.318, 5.056, 22.511], [3.914, 3.314, 20.501], [6.319, 2.192, 15.079], [5.173, 6.807, 22.087], [4.27, 7.265, 14.736], [2.508, 5.058, 20.985], [7.174, 3.469, 17.913], [9.362, 6.596, 18.352], [6.279, 6.663, 17.934], [6.639, 3.307, 20.697], [10.426, 6.807, 22.082], [7.817, 5.214, 18.863], [8.868, 9.791, 16.817], [7.85, 1.778, 18.793], [8.197, 1.3, 15.216], [9.165, 3.306, 20.503], [1.57, 5.403, 17.15], [1.815, 1.557, 16.76], [7.756, 5.058, 20.986], [4.416, 9.908, 18.536], [9.168, 10.306, 20.503], [1.07, 5.058, 22.508], [1.123, 4.956, 15.161], [7.904, 10.25, 18.341], [1.069, 1.556, 22.514], [6.326, 8.559, 22.512], [6.643, 10.306, 20.694], [5.169, 3.308, 22.084], [9.251, 5.025, 14.152], [5.612, 6.583, 16.001], [6.644, 6.808, 20.7], [5.176, 10.306, 22.085], [1.392, 10.308, 20.698], [3.919, 10.304, 20.504], [0.589, 7.322, 17.522], [9.169, 6.809, 20.5], [6.085, 0.032, 17.765], [2.512, 8.558, 20.987], [2.505, 1.558, 20.987], [2.77, 1.713, 18.676], [5.49, 4.776, 18.29], [1.395, 6.809, 20.692], [10.333, 7.351, 14.507], [10.419, 3.306, 22.087], [2.694, 1.384, 14.912], [7.761, 8.558, 20.988], [1.076, 8.556, 22.51], [2.567, 8.87, 18.727], [2.939, 3.704, 14.224], [7.589, 6.56, 14.759], [6.857, 5.96, 12.477], [5.175, 0.57, 14.796], [4.42, 9.799, 12.058], [5.308, 3.494, 13.931], [9.684, 0.247, 15.633], [8.062, 6.782, 16.891], [5.477, 4.816, 12.674]]}, "structure_after_r2SCAN": {"cell_angstrom": [10.5, 10.5, 28.0], "elements": "Si O Si O O O O O O Si O O Si O O O Si O O O Si O O O Si O O O O O Si O Si Si Si Si Si Si O O O O O Si Si O O O Si O O Si O Si Si O O Si O Si O O O O Si O O O O O Si O O Hf O O O O O O O O Hf Hf O Hf O O Hf O O O O O O O O O Hf Hf Hf Hf Hf Hf Hf O Hf O O O O O Hf Hf Hf Hf O O O Hf O O O Hf O O O Hf O O O O O Hf Hf O O O O Hf O Hf O O Ca Ca O O O O Al O Al", "tags": "001010011000010001111111000001010000111000110110110101100110010001101110211221221112112121212112221212111221111211212211222211222212122112121221111111111", "positions_angstrom": [[4.132, 8.754, 6.188], [2.688, 8.373, 5.486], [9.808, 8.587, 13.229], [7.721, 10.191, 6.549], [0.978, 5.877, 12.678], [3.812, 10.216, 6.796], [1.936, 1.716, 6.306], [4.144, 2.082, 10.605], [2.583, 8.022, 12.209], [5.612, 3.394, 6.9], [0.353, 2.418, 8.396], [10.269, 0.332, 6.902], [8.254, 7.881, 8.723], [9.636, 3.218, 10.477], [8.756, 3.938, 8.158], [3.432, 5.638, 8.606], [9.342, 2.672, 8.99], [1.434, 1.973, 10.913], [5.761, 8.502, 13.81], [6.787, 2.143, 10.648], [5.889, 9.459, 12.5], [5.273, 4.328, 10.967], [3.161, 9.21, 14.699], [1.421, 6.485, 10.298], [0.407, 1.832, 6.858], [3.043, 1.366, 8.576], [9.001, 9.326, 8.706], [4.945, 4.82, 6.476], [0.233, 7.231, 5.808], [0.119, 8.282, 11.852], [9.237, 6.753, 6.246], [3.575, 7.955, 9.924], [8.638, 3.799, 6.532], [2.546, 6.866, 9.231], [3.883, 5.871, 7.051], [1.753, 7.31, 6.333], [1.275, 7.162, 11.75], [7.637, 1.558, 11.921], [2.492, 10.265, 10.51], [9.83, 2.774, 6.031], [2.514, 5.866, 6.156], [5.71, 3.415, 8.504], [0.125, 2.873, 13.004], [3.68, 0.233, 14.938], [7.04, 8.724, 6.33], [7.686, 2.716, 13.091], [9.89, 10.004, 13.894], [8.46, 1.379, 8.512], [5.464, 2.994, 10.118], [8.336, 7.999, 12.8], [4.424, 7.41, 7.076], [0.066, 5.873, 14.024], [5.634, 8.903, 5.526], [7.399, 7.322, 11.598], [10.431, 2.247, 11.533], [9.16, 6.843, 7.869], [8.917, 5.226, 5.818], [2.759, 1.334, 10.159], [8.148, 7.156, 10.177], [3.354, 1.25, 7.007], [6.888, 8.104, 7.852], [2.636, 5.132, 18.555], [7.098, 3.296, 6.235], [4.581, 2.198, 6.496], [8.854, 0.055, 7.662], [3.427, 0.177, 16.592], [9.203, 1.113, 11.604], [1.863, 7.658, 7.953], [6.334, 8.478, 11.275], [6.873, 0.242, 12.507], [3.316, 9.028, 11.119], [8.114, 7.74, 5.583], [9.097, 1.721, 22.201], [9.224, 3.136, 14.489], [10.267, 5.092, 17.692], [6.288, 1.718, 22.251], [9.098, 5.223, 22.199], [7.752, 8.45, 18.675], [1.358, 3.47, 20.44], [3.853, 8.719, 22.202], [4.075, 5.809, 13.322], [-0.008, 2.137, 15.765], [1.936, 8.752, 16.665], [10.392, 10.468, 21.828], [7.684, 3.786, 15.878], [3.878, 3.62, 18.087], [3.848, 1.726, 22.197], [5.454, 2.731, 16.862], [7.725, 1.72, 20.728], [5.002, 8.282, 18.035], [3.889, 6.969, 20.242], [0.861, 10.377, 16.243], [9.104, 8.721, 22.202], [2.618, 3.645, 16.436], [2.726, 6.965, 15.946], [3.845, 5.223, 22.203], [6.287, 5.219, 22.252], [3.883, 3.476, 20.242], [6.294, 2.282, 14.944], [5.142, 6.97, 21.828], [4.208, 7.341, 14.548], [2.477, 5.221, 20.726], [7.127, 3.618, 17.758], [9.318, 6.791, 18.112], [6.224, 6.811, 17.731], [6.608, 3.47, 20.438], [10.395, 6.97, 21.824], [7.775, 5.39, 18.625], [8.922, 9.873, 16.625], [7.812, 1.909, 18.563], [8.191, 1.404, 15.093], [9.134, 3.469, 20.244], [1.505, 5.528, 16.952], [1.805, 1.675, 16.544], [7.725, 5.22, 20.728], [4.399, 10.083, 18.278], [9.137, 10.468, 20.244], [1.038, 5.22, 22.249], [0.958, 4.99, 15.028], [7.894, 10.394, 18.086], [1.038, 1.719, 22.255], [6.294, 8.721, 22.254], [6.611, 10.469, 20.436], [5.137, 3.47, 21.826], [9.131, 5.161, 13.975], [5.531, 6.645, 15.812], [6.613, 6.971, 20.441], [5.145, 10.468, 21.826], [1.361, 10.47, 20.44], [3.888, 10.467, 20.245], [0.558, 7.469, 17.303], [9.138, 6.971, 20.242], [6.086, 0.145, 17.479], [2.48, 8.721, 20.728], [2.474, 1.72, 20.729], [2.754, 1.844, 18.445], [5.443, 4.928, 18.099], [1.364, 6.972, 20.434], [10.32, 7.463, 14.36], [10.388, 3.469, 21.828], [2.667, 1.494, 14.665], [7.73, 8.72, 20.729], [1.045, 8.718, 22.251], [2.543, 9.034, 18.488], [2.82, 3.802, 13.993], [7.492, 6.723, 14.594], [6.783, 6.052, 12.392], [5.161, 0.672, 14.582], [4.402, 9.843, 11.993], [5.269, 3.582, 13.825], [9.699, 0.357, 15.438], [8.0, 6.942, 16.676], [5.433, 4.888, 12.58]]}, "run_times": ["melt and quench of 2 cells with the learned potential PET-MAD, 64 runs (153 atoms): 3,004 to 7,152 s each on 4 vCPUs (AMD EPYC).", "r²SCAN relaxation, 128 runs (153 atoms): 80 to 699 s each on 16 vCPUs (AMD EPYC, Intel Xeon).", "HSE06 single point, 4 runs (153 atoms): 375 to 753 s each on 16 vCPUs (AMD EPYC, Intel Xeon)."]}